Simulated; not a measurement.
{"material": "amorphous SiO₂/largely crystalline HfO₂ with an oxide layer of 75% La and 25% Lu", "family": "dipole layers between amorphous silica and largely crystalline hafnia", "design": {"dopant": "Lu", "codopant": "La", "share": 75}, "added_cations_1e14_per_cm2": {"La": 5.44, "Lu": 1.81}, "method": "Learned potentials made this structure. NEP89 quenched the two films, and PET-MAD relaxed them, and then, with every mass set to 25 u, melted the middle of the stack at 5000 K, held it at 3200 K for 4.5 ps, cooled it to 1400 K in 9 ps and then to 100 K, and relaxed it. r²SCAN at 500 eV (PAW, Γ point, dipole correction) then relaxed it for up to 12 steps, towards 0.12 eV/Å. Atoms tagged 0 stayed where the potentials put them, and those tagged 2 moved as one body. The undoped stacks' and crystalline oxides' values were calculated beforehand in the DFT code, with the same PAW files. A threshold shift is the vacuum step of a blank, which is the same stack with a layer of HfO₂, less this stack's.", "check_against_measurements": "This method missed its check: for six elements, differences between mean shifts were 0.32 V off, where 0.25 was allowed and predicting no change gives 0.44. That supports a large change's direction, and not its size. The other quantities are unchecked. No measured shift was compared for Lu.", "limits": "There is no silicon channel, gate metal or fixed charge, and the layer was put at the interface by hand. The potentials have no explicit long-range electrostatics. PET-MAD's energies favour large dipoles more than r²SCAN's do, so it probably exaggerates differences between layers. The slab's free faces can set its gap. The melt's height is fixed by an assumed volume for each oxide, which the added thickness mostly repeats.", "note": "This is one small glass. Its step scatters from glass to glass by 0.6 to 1.2 V, depending on the layer, so only the mean of many is a prediction. A state's shares are as the DFT code divides it among the atoms, and another division would give other shares.", "zero_of_the_shifts": "The blank only adds HfO₂ to HfO₂, which should shift nothing, yet its vacuum step lies 0.26 ± 0.05 V from that of the stack with no layer, for an unknown cause. So the zero of these shifts is unsure by about that much, and those from the blank were mostly more negative than the measured ones.", "threshold_shift_of_all_cells_V": {"mean": -0.518, "standard_error": 0.065, "cells": 128, "mean_from_the_stack_with_no_layer": -0.254}, "r2SCAN": {"vacuum_step_hafnia_less_silica_eV": -1.899, "slab_gap_eV": 3.937, "highest_filled_state_shares": {"O": 0.94, "Si": 0.02, "Hf": 0.0, "La": 0.03, "Lu": 0.0}, "lowest_empty_state_shares": {"O": 0.39, "Si": 0.0, "Hf": 0.6, "La": 0.0, "Lu": 0.0}, "threshold_shift_V": 0.222, "largest_force_left_eV_per_angstrom": 0.069, "dopants": {"La": {"effective_coordination_number": 5.38, "oxygen_bond_angstrom": 2.397, "share_of_its_oxygens_on_Si": 0.38, "share_of_its_oxygens_on_Hf": 0.66}, "Lu": {"effective_coordination_number": 4.35, "oxygen_bond_angstrom": 2.151, "share_of_its_oxygens_on_Si": 0.29, "share_of_its_oxygens_on_Hf": 0.43}}, "Si_O_Si_bridges": 42, "oxygens_on_one_Si": 12, "O_O_bonds": 0}, "structure_from_the_learned_potentials": {"cell_angstrom": [10.5, 10.5, 30.0], "elements": "O O O O Si O O Si Si Si O O Si O O O O Si Si O O O O O Si Si O Si O O O O O Si Si Si O Si Si Si Si O O O O O O Si O O O O O O O O O O Si Si Si O O Si O O Si O O O Si O O O Hf O O Hf O O O Hf O O Hf O Hf Hf O O O O Hf Hf Hf O O O Hf Hf O O O O O O O Hf Hf Hf Hf O O Hf Hf O O O O Hf O O Hf Hf O Hf O Hf O O O Hf O O O O O O Hf O O O O O O La O La O La O O O Lu La La O O Lu O O La O O", "tags": "01001011111001110110111010011010100000000111001001101010000100000110111021211212122221222112111221122222221111111222111112112112121212122222121111111111111111111111", "positions_angstrom": [[6.782, 2.084, 7.729], [8.777, 8.786, 10.875], [2.41, 1.189, 8.526], [6.141, 0.869, 5.489], [0.601, 4.462, 12.58], [6.708, 7.78, 6.758], [6.464, 5.577, 12.477], [8.194, 3.273, 15.962], [9.979, 5.091, 9.98], [3.57, 8.125, 13.156], [10.4, 2.926, 12.342], [4.824, 8.987, 5.61], [7.979, 6.825, 7.176], [2.656, 1.025, 11.01], [4.698, 5.742, 10.434], [0.711, 5.093, 11.08], [10.348, 5.186, 8.411], [2.941, 9.913, 10.856], [8.213, 7.502, 10.077], [9.706, 1.882, 8.132], [9.26, 10.315, 12.992], [6.651, 7.342, 10.419], [9.007, 6.204, 10.59], [5.014, 4.557, 7.926], [5.629, 0.368, 11.417], [10.426, 5.354, 6.796], [1.465, 5.712, 6.344], [10.175, 2.536, 10.74], [2.152, 9.256, 9.602], [2.702, 5.34, 8.622], [9.189, 3.681, 10.188], [10.083, 3.88, 6.239], [8.506, 3.601, 14.428], [9.359, 0.531, 8.966], [7.016, 2.098, 6.116], [4.957, 0.007, 6.218], [5.346, 5.989, 5.668], [6.513, 0.741, 8.586], [1.21, 9.049, 8.25], [5.143, 7.518, 6.277], [9.977, 2.309, 6.585], [4.812, 7.602, 12.288], [6.809, 10.004, 12.168], [7.538, 4.621, 16.619], [9.336, 6.486, 6.3], [7.905, 10.429, 8.605], [1.088, 2.772, 10.015], [2.366, 6.455, 7.495], [0.948, 1.643, 6.25], [1.929, 4.178, 13.45], [6.184, 1.164, 10.105], [7.331, 5.355, 7.365], [7.689, 1.73, 15.949], [8.602, 1.874, 5.776], [3.677, 3.341, 9.798], [1.222, 7.476, 8.04], [6.362, 3.542, 5.716], [3.753, 7.246, 7.141], [2.174, 0.802, 6.93], [5.695, 6.526, 11.469], [5.979, 4.816, 6.646], [10.334, 9.829, 8.525], [5.356, 10.391, 7.815], [4.13, 4.898, 9.243], [1.809, 9.721, 6.902], [2.733, 6.858, 13.679], [2.564, 2.159, 9.83], [3.577, 0.885, 6.11], [9.572, 1.056, 10.5], [5.113, 1.244, 12.647], [8.258, 9.241, 12.364], [8.545, 7.534, 8.496], [7.597, 5.546, 22.684], [8.126, 4.666, 19.329], [2.345, 6.665, 22.981], [9.577, 3.286, 16.901], [4.107, 3.783, 18.391], [9.347, 1.414, 22.982], [0.56, 7.008, 18.601], [7.595, 8.072, 22.492], [10.029, 6.483, 16.339], [4.095, 4.082, 24.081], [4.087, 2.825, 22.498], [5.845, 8.038, 24.444], [2.345, 1.417, 22.982], [7.292, 7.343, 18.464], [5.847, 6.664, 22.976], [4.094, 9.331, 24.079], [2.348, 5.231, 24.511], [9.345, 2.074, 20.706], [8.026, 8.054, 13.401], [0.592, 8.072, 22.495], [7.488, 8.168, 20.3], [2.214, 0.234, 19.059], [4.094, 2.84, 20.252], [5.848, 5.23, 24.504], [0.593, 2.823, 22.5], [4.049, 1.132, 18.927], [5.987, 0.465, 18.979], [5.846, 1.414, 22.981], [9.346, 2.787, 24.452], [2.343, 8.039, 24.45], [5.845, 10.478, 24.507], [2.346, 10.48, 24.508], [4.095, 0.3, 22.688], [7.595, 2.822, 22.496], [5.875, 1.53, 20.845], [0.321, 8.46, 17.066], [7.478, 3.054, 20.418], [0.771, 2.883, 20.369], [4.077, 7.841, 20.399], [2.324, 6.756, 20.781], [0.286, 4.366, 19.062], [0.595, 9.327, 24.079], [7.596, 9.327, 24.077], [9.346, 10.477, 24.509], [9.688, 9.923, 16.459], [1.357, 8.178, 15.412], [5.876, 6.928, 20.882], [5.747, 8.092, 17.429], [9.298, 7.333, 20.774], [7.596, 0.297, 22.69], [9.44, 5.11, 17.84], [1.266, 6.2, 14.831], [9.345, 8.036, 24.447], [0.685, 8.035, 20.326], [2.312, 1.505, 20.863], [7.597, 4.08, 24.077], [7.179, 2.101, 18.669], [9.344, 5.23, 24.506], [2.533, 9.209, 20.315], [0.596, 4.079, 24.084], [5.722, 4.067, 20.438], [5.844, 2.79, 24.449], [0.919, 1.728, 18.708], [0.596, 0.296, 22.689], [0.598, 5.544, 22.69], [2.344, 2.789, 24.454], [9.347, 6.663, 22.977], [4.087, 8.074, 22.494], [4.271, 7.004, 18.474], [4.094, 5.548, 22.689], [0.24, 9.575, 19.097], [1.324, 1.466, 15.006], [5.412, 9.132, 19.647], [2.378, 5.328, 18.5], [2.467, 4.012, 20.455], [5.971, 5.07, 18.315], [2.079, 4.875, 16.119], [9.705, 1.414, 14.31], [2.585, 9.116, 12.245], [3.974, 1.376, 15.378], [7.793, 10.005, 19.572], [2.659, 3.033, 15.063], [5.844, 0.387, 14.629], [7.748, 6.023, 14.263], [2.169, 9.703, 17.323], [4.098, 9.125, 14.357], [2.522, 10.231, 15.316], [10.322, 5.543, 13.54], [6.076, 6.96, 15.968], [9.253, 0.903, 18.143], [4.556, 9.838, 10.73], [5.925, 10.049, 17.105]]}, "structure_after_r2SCAN": {"cell_angstrom": [10.5, 10.5, 30.0], "elements": "O O O O Si O O Si Si Si O O Si O O O O Si Si O O O O O Si Si O Si O O O O O Si Si Si O Si Si Si Si O O O O O O Si O O O O O O O O O O Si Si Si O O Si O O Si O O O Si O O O Hf O O Hf O O O Hf O O Hf O Hf Hf O O O O Hf Hf Hf O O O Hf Hf O O O O O O O Hf Hf Hf Hf O O Hf Hf O O O O Hf O O Hf Hf O Hf O Hf O O O Hf O O O O O O Hf O O O O O O La O La O La O O O Lu La La O O Lu O O La O O", "tags": "01001011111001110110111010011010100000000111001001101010000100000110111021211212122221222112111221122222221111111222111112112112121212122222121111111111111111111111", "positions_angstrom": [[6.782, 2.084, 7.729], [8.76, 8.826, 10.842], [2.41, 1.189, 8.526], [6.141, 0.869, 5.489], [0.626, 4.469, 12.518], [6.708, 7.78, 6.758], [6.418, 5.564, 12.452], [8.132, 3.298, 15.884], [9.979, 5.118, 9.972], [3.567, 8.126, 13.137], [10.409, 2.951, 12.289], [4.824, 8.987, 5.61], [7.979, 6.825, 7.176], [2.623, 1.039, 11.008], [4.676, 5.775, 10.415], [0.742, 5.111, 11.031], [10.348, 5.186, 8.411], [2.933, 9.933, 10.848], [8.213, 7.518, 10.073], [9.706, 1.882, 8.132], [9.296, 10.286, 12.978], [6.652, 7.348, 10.405], [9.03, 6.241, 10.596], [5.014, 4.557, 7.926], [5.619, 0.401, 11.396], [10.426, 5.354, 6.796], [1.465, 5.712, 6.344], [10.165, 2.558, 10.688], [2.15, 9.252, 9.605], [2.702, 5.34, 8.622], [9.173, 3.714, 10.178], [10.083, 3.88, 6.239], [8.425, 3.632, 14.348], [9.359, 0.531, 8.966], [7.016, 2.098, 6.116], [4.957, 0.007, 6.218], [5.346, 5.989, 5.668], [6.513, 0.741, 8.586], [1.21, 9.049, 8.25], [5.143, 7.518, 6.277], [9.977, 2.309, 6.585], [4.809, 7.634, 12.255], [6.817, 10.068, 12.156], [7.428, 4.617, 16.546], [9.336, 6.486, 6.3], [7.905, 10.429, 8.605], [1.078, 2.787, 9.969], [2.366, 6.455, 7.495], [0.948, 1.643, 6.25], [1.947, 4.177, 13.385], [6.18, 1.195, 10.093], [7.331, 5.355, 7.365], [7.659, 1.741, 15.864], [8.602, 1.874, 5.776], [3.674, 3.344, 9.802], [1.222, 7.476, 8.04], [6.362, 3.542, 5.716], [3.753, 7.246, 7.141], [2.174, 0.802, 6.93], [5.683, 6.54, 11.446], [5.979, 4.816, 6.646], [10.334, 9.829, 8.525], [5.356, 10.391, 7.815], [4.13, 4.898, 9.243], [1.809, 9.721, 6.902], [2.714, 6.856, 13.63], [2.556, 2.17, 9.82], [3.577, 0.885, 6.11], [9.56, 1.076, 10.493], [5.082, 1.281, 12.612], [8.249, 9.266, 12.334], [8.545, 7.534, 8.496], [7.444, 5.535, 22.564], [8.0, 4.643, 19.254], [2.192, 6.654, 22.861], [9.499, 3.331, 16.827], [3.98, 3.76, 18.286], [9.194, 1.402, 22.862], [0.384, 6.973, 18.489], [7.442, 8.061, 22.372], [9.915, 6.487, 16.212], [3.942, 4.07, 23.961], [3.934, 2.813, 22.378], [5.692, 8.026, 24.324], [2.192, 1.405, 22.862], [7.148, 7.33, 18.343], [5.694, 6.652, 22.856], [3.941, 9.319, 23.959], [2.195, 5.22, 24.391], [9.2, 2.042, 20.599], [7.973, 8.06, 13.332], [0.439, 8.06, 22.375], [7.336, 8.154, 20.179], [2.064, 0.22, 18.954], [3.958, 2.817, 20.126], [5.695, 5.218, 24.384], [0.44, 2.811, 22.38], [3.904, 1.097, 18.824], [5.843, 0.446, 18.864], [5.693, 1.403, 22.861], [9.193, 2.775, 24.332], [2.19, 8.027, 24.33], [5.692, 10.467, 24.387], [2.193, 10.469, 24.388], [3.942, 0.288, 22.569], [7.442, 2.81, 22.377], [5.732, 1.499, 20.733], [0.202, 8.45, 16.942], [7.345, 3.02, 20.298], [0.621, 2.862, 20.249], [3.93, 7.834, 20.279], [2.176, 6.741, 20.657], [0.14, 4.362, 18.992], [0.442, 9.316, 23.96], [7.443, 9.315, 23.958], [9.193, 10.465, 24.389], [9.566, 9.892, 16.346], [1.271, 8.19, 15.307], [5.725, 6.911, 20.765], [5.59, 8.076, 17.295], [9.147, 7.317, 20.657], [7.443, 0.286, 22.57], [9.323, 5.154, 17.78], [1.222, 6.215, 14.756], [9.192, 8.024, 24.327], [0.538, 8.014, 20.203], [2.152, 1.475, 20.753], [7.444, 4.069, 23.957], [7.032, 2.083, 18.546], [9.191, 5.218, 24.386], [2.386, 9.189, 20.198], [0.443, 4.067, 23.964], [5.586, 4.031, 20.346], [5.691, 2.778, 24.329], [0.768, 1.712, 18.594], [0.443, 0.284, 22.569], [0.444, 5.533, 22.571], [2.191, 2.777, 24.334], [9.194, 6.652, 22.858], [3.934, 8.063, 22.375], [4.13, 6.983, 18.364], [3.941, 5.537, 22.57], [0.111, 9.55, 18.971], [1.281, 1.51, 14.962], [5.274, 9.111, 19.528], [2.246, 5.315, 18.423], [2.331, 3.972, 20.347], [5.854, 5.069, 18.248], [2.022, 4.909, 16.052], [9.675, 1.479, 14.197], [2.588, 9.151, 12.254], [3.924, 1.351, 15.349], [7.655, 9.995, 19.483], [2.655, 3.048, 15.027], [5.816, 0.409, 14.588], [7.696, 6.045, 14.224], [2.064, 9.691, 17.221], [4.085, 9.092, 14.37], [2.447, 10.222, 15.216], [10.315, 5.528, 13.467], [5.946, 6.924, 15.874], [9.109, 0.873, 18.021], [4.548, 9.869, 10.711], [5.876, 10.033, 17.005]]}, "run_times": ["melt and quench of 2 cells with the learned potential PET-MAD, 64 runs (164 atoms): 2,238 to 6,788 s each on 4 vCPUs (AMD EPYC, Intel Xeon).", "r²SCAN relaxation, 128 runs (164 atoms): 142 to 1,430 s each on 16 vCPUs (AMD EPYC, Intel Xeon).", "HSE06 single point, 4 runs (164 atoms): 454 to 847 s each on 16 vCPUs (AMD EPYC, Intel Xeon)."]}